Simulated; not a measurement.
{"property": "formation energy and charge levels of a defect in a 2D semiconductor or insulator", "host": "monolayer MoTe₂ (2H)", "formula": "MoTe2", "defect": "Zr on a site of Te", "symbol": "Zr_Te", "series": ["Atoms on a site of Te, in monolayer MoTe₂, with what is put in changing", "Monolayers with Zr on the site of an anion, with the host changing"], "method": "Plane-wave PAW DFT in our DFT code, on a free-standing monolayer that repeats only in its plane, with no symmetry and no vibrations. r²SCAN+rVV10 made 78 rough relaxations in a cell of 36 sites at one k-point, from different sites, remade bonds, random moves and net spins, and from the lowest neutral shapes among 120 relaxations in a learned potential. The search had no starts from the learned potential PET-MAD. In 3,051 other cases its starts gave a neutral form over 0.1 eV (4% of a typical gap) below the other first starts' in 1.0%, and such a form of another defect in 2.4%. That test covered only neutral states. r²SCAN+rVV10 relaxed the lowest few at each charge in the main cell of 108 sites at Γ, and HSE06, which has no dispersion here, relaxed the lowest few of those, and each charge's shape at the next. r²SCAN+rVV10 also tried HSE06's lowest. rev-vdW-DF2 relaxed only r²SCAN+rVV10's lowest, or failing that HSE06's. Each of these three functionals has its own lattice, which is held. Forces were brought under 0.025 eV/Å. The charges from −2 to +2 were tried. The screened hybrid is a single point on HSE06's structure. It is r²SCAN with a share of exact exchange that follows the sheet's calculated screening, from 5% at short range to 100% at long range. Spin–orbit coupling is only in the values that name it, which are single points with any moment along the normal. Each listed charge's lowest state in the main cell was tested by our DFT code's search for lower electronic states. A charged cell is corrected to a lone defect by our own form of the dielectric-slab correction (after Komsa and others, Phys. Rev. X 4, 031044), with r²SCAN+rVV10's static polarisabilities and the far atoms' potentials.", "lab_check_and_known_error": "This kind missed its lab check for levels, sites and ionisation energies, and passed it for the type of doping. The levels were measured by tunnelling in Mo and W dichalcogenides on substrates, while these sheets are free, and are themselves uncertain by 0.1 to 0.35 eV. With spin–orbit shifts added, HSE06's one-electron levels missed 21 measured depths by 0.30 eV on average (14% of the gap, against a mark of 10%), mostly by being shallower, and ordered 87% of clearly different pairs rightly. Its charge transition levels missed 12 by 0.29 eV (15%), the screened hybrid's by 0.27 (14%), and both ordered only 55% rightly. HSE06 had the measured type of doping in 24 of 26 cases, and the site, shape or spin in 10 of 14, some of them measured on thicker crystals, and two hosts' ionisation energies missed by 3% on average. Before doubtful measurements were set aside those were 25 of 29, 10 of 15 and, for three hosts, 6%. No formation energy was checked against a measurement. In r²SCAN+rVV10, and mostly in Mo and W dichalcogenides, a cell about twice as large moved formation energies and levels by 0.02 eV on average (under 1% of the mean energy or gap), though a shallow carrier's can move by 0.2. In that functional VASP repeated 49 formation energies to 0.02 eV on average (0.7% of their mean size), and 99 levels to under 0.01 eV (0.3% of the gap). In 59 cases from across this kind, a search with three times the starts found an HSE06 state that was over 0.1 eV lower (4% of a typical gap) at 10 of 195 charges, by up to 0.85 eV, though at none in a Mo or W dichalcogenide.", "definitions": "A defect counts as named while its guests stay near their sites and no other atom leaves its own by most of a bond. Other defects of the same atoms, such as swaps, weren't searched in full. Charge transition levels are thermodynamic, between the lowest shapes and spins found at each charge, and include the weakly screened energy of charging a sheet in vacuum. Of the band gaps, only the screened hybrid's and G₀W₀'s have that energy too, so a level just beyond another method's edge (a negative depth) can be inside a free sheet's gap. The screened hybrid's depths can be a few tenths of an eV too large, as its gap is mostly wider than G₀W₀'s and lacks spin–orbit coupling. A substrate or a dielectric would narrow the gap, and make donors and acceptors shallower. A carrier spreads over the cell if its mean weight on the outer half of the atoms is over 60% of that on all. A charge that is only such a carrier isn't counted, and a method that doesn't hold a charge has no value for its levels. A defect that is positive at mid-gap acts as a donor, and one that is negative as an acceptor, while a neutral one may still be a deep trap. There two charges are given where a level lies within 0.1 eV, and a neutral defect's spread carrier counts as given up. The screening length is 2π times the in-plane polarisability. One-electron levels are Kohn–Sham eigenvalues above that method's valence band, aligned by the far atoms with no charge correction. They're among the ten bands on either side of the last filled one, less those that spread over the cell. Without spin or spin–orbit coupling each holds two electrons. HSE06's solid reservoirs have r²SCAN+rVV10's cells, which are scaled to its own minimum unless they hold layers, chains or molecules. In a limit that is rich in one of the host's elements, the monolayer sets the other's, and no further compound is considered. A method in which the monolayer is unstable against its elements has no such limits. Heights count from the bent sheet, and nearest atoms are in Å from the defect's middle, with z along the normal. Moments are Hirshfeld's. A small v is a vacancy.", "notes": ["In HSE06 the level to the charge +2 lies well inside the valence band, and isn't listed.", "In HSE06 the level to the charge -2 lies well inside the conduction band, and isn't listed.", "In HSE06 the charge +1 is stable over less than 0.15 eV, which is within the method's error.", "In the screened hybrid the charge -1 is stable over less than 0.15 eV, which is within the method's error."], "host_values": {"lattice_constants_Å": {"HSE06": [3.512], "r²SCAN+rVV10": [3.54], "rev-vdW-DF2": [3.538]}, "bonds_in_HSE06_Å": {"Mo–Te": [2.7]}, "band_gap_eV": {"HSE06": 1.57, "screened hybrid": 1.9, "r²SCAN+rVV10": 1.17, "rev-vdW-DF2": 1.11, "r²SCAN+rVV10 with spin–orbit coupling": 1.04, "G₀W₀ from r²SCAN, on HSE06's structure": 1.67}, "valence_band_from_the_vacuum_eV": {"HSE06": -5.22, "screened hybrid": -5.4, "r²SCAN+rVV10": -5.08, "rev-vdW-DF2": -5.08, "r²SCAN+rVV10 with spin–orbit coupling": -4.95}, "static_screening_length_in_r²SCAN+rVV10_Å": 67.6, "carriers_trapped_by_the_perfect_sheet": {"about": "In the same cells and methods, the sheet with no defect was searched for a pair of holes or of electrons that traps itself, from joined atoms and broken bonds, and in HSE06 for a single carrier, from a few distortions. A positive depth means that they are lower trapped than in the band, and a negative one that the state is metastable. No barrier to trapping was calculated, and none of this was checked against a measurement.", "states": [{"carriers": "an electron", "structure_in_HSE06": "No bond is made or broken. The largest moment is 0.78 μB, on Mo.", "transition": "(0/-1)", "below_the_conduction_band_eV": {"HSE06": -0.06, "screened hybrid": 0.02}}, {"carriers": "two electrons", "structure_in_HSE06": "No bond is made or broken. The largest moment is 0.80 μB, on Mo.", "transition": "(0/-2)", "below_the_conduction_band_eV": {"HSE06": -0.33, "screened hybrid": -0.24}}]}, "formation_energy_eV_per_formula_unit": {"HSE06": -1.0, "r²SCAN+rVV10": -0.66, "rev-vdW-DF2": -0.53}}, "formation_energy_when_neutral_eV": {"from hcp Zr and solid Te (P3_121)": {"HSE06": 1.64, "r²SCAN+rVV10": 1.7, "rev-vdW-DF2": 1.66}, "on the two limits": "They are lower bounds, since a guest's own compounds with the host's elements may form first, which can raise them by several eV.", "Mo-rich, with Zr from hcp Zr": {"HSE06": 1.14, "r²SCAN+rVV10": 1.37, "rev-vdW-DF2": 1.4}, "Te-rich, with Zr from hcp Zr": {"HSE06": 1.64, "r²SCAN+rVV10": 1.7, "rev-vdW-DF2": 1.66}}, "charge_with_the_Fermi_level_at_mid_gap": {"HSE06": "0", "screened hybrid": "0", "r²SCAN+rVV10": "0", "rev-vdW-DF2": "0"}, "charges_stable_within_the_gap": {"HSE06": [1, 0, -1], "screened hybrid": [1, 0, -1]}, "charge_transition_levels": [{"transition": "(+1/0)", "from_the_vacuum_eV": {"HSE06": -5.11, "screened hybrid": -5.06, "r²SCAN+rVV10": -5.11, "rev-vdW-DF2": -5.14, "r²SCAN+rVV10 with spin–orbit coupling": -5.08}, "above_the_valence_band_eV": {"HSE06": 0.11, "screened hybrid": 0.34, "r²SCAN+rVV10": -0.03, "rev-vdW-DF2": -0.06, "r²SCAN+rVV10 with spin–orbit coupling": -0.13}, "below_the_conduction_band_eV": {"HSE06": 1.46, "screened hybrid": 1.56, "r²SCAN+rVV10": 1.21, "rev-vdW-DF2": 1.17, "r²SCAN+rVV10 with spin–orbit coupling": 1.17}}, {"transition": "(0/-1)", "caution": "Some of these results are doubtful; see the notes after them.", "from_the_vacuum_eV": {"HSE06": -3.81, "screened hybrid": -3.66, "r²SCAN+rVV10": -3.77, "rev-vdW-DF2": -3.69, "r²SCAN+rVV10 with spin–orbit coupling": -3.76}, "above_the_valence_band_eV": {"HSE06": 1.41, "screened hybrid": 1.74, "r²SCAN+rVV10": 1.3, "rev-vdW-DF2": 1.39, "r²SCAN+rVV10 with spin–orbit coupling": 1.18}, "below_the_conduction_band_eV": {"HSE06": 0.16, "screened hybrid": 0.16, "r²SCAN+rVV10": -0.13, "rev-vdW-DF2": -0.28, "r²SCAN+rVV10 with spin–orbit coupling": -0.14}, "notes_on_the_results": {"caution": ["In the screened hybrid the perfect sheet's own level for trapped electrons is deeper than this one or within 0.2 eV of it, so in this step the defect holds them little better, if at all."]}}], "agreement_of_the_methods": "HSE06, r²SCAN+rVV10 and rev-vdW-DF2 agree on the sign of the formation energy from the elements, and span 0.06 eV, or 4% of the largest. HSE06, screened hybrid, r²SCAN+rVV10 and rev-vdW-DF2 agree on its charge at mid-gap. From the vacuum, the 4 functionals' (+1/0) levels span 0.08 eV, or 5% of HSE06's gap. From the vacuum, the 4 functionals' (0/-1) levels span 0.15 eV, or 10% of HSE06's gap.", "states": [{"charge": 1, "method": "HSE06", "net_spin_μB": 1, "structure": "One Zr lies 0.06 Å outwards and 0.20 Å sideways from a site of Te, with 3 Mo at 2.64, 2.74 and 2.79 Å and 6 Te at 3.19, 3.25, 3.30, 3.42, 3.53 and 3.58 Å.", "largest_moments_μB": ["Mo 0.42", "Mo 0.28", "Zr 0.14", "Mo 0.07", "Mo -0.06", "Mo -0.06", "Mo 0.06"], "Bader_charges_e": ["Zr +1.25"], "one_electron_levels_in_the_gap_eV": {"HSE06": ["0.66: down, empty, 54% on Mo, 29% on Te, 17% on Zr"], "r²SCAN+rVV10 with spin–orbit coupling": ["0.24: empty"]}, "charge_correction_eV": 0.68, "nearest_atoms": ["Zr 0.00 0.00 1.73", "Mo 1.55 0.82 -0.24", "Mo -0.19 -2.03 -0.18", "Mo -1.80 0.75 -0.19", "Te 1.56 2.79 1.69", "Te 3.25 -0.15 1.69", "Te -1.80 2.76 1.70", "Te 1.55 -3.04 1.70", "Te -1.85 -3.07 1.70", "Te -3.52 -0.17 1.70", "Te -0.14 -0.15 -2.10"]}, {"charge": 0, "method": "HSE06", "net_spin_μB": 0, "structure": "One Zr lies on a site of Te, with 3 Mo at 2.71 Å and 6 Te at 3.38 Å.", "Bader_charges_e": ["Zr +1.23"], "one_electron_levels_in_the_gap_eV": {"HSE06": ["0.10 (×2): filled, 69% on Mo, 25% on Te, 6% on Zr"], "r²SCAN+rVV10 with spin–orbit coupling": ["0.09 (×2): filled"]}, "nearest_atoms": ["Zr 0.00 0.00 1.70", "Mo 0.00 -1.93 -0.20", "Mo 1.67 0.97 -0.20", "Mo -1.67 0.97 -0.20", "Te 1.70 -2.92 1.70", "Te 3.38 -0.01 1.70", "Te -1.71 -2.92 1.69", "Te -1.68 2.94 1.69", "Te 1.67 2.94 1.69", "Te -3.38 -0.01 1.69", "Te 0.00 0.00 -2.07"], "next_states_found": [{"higher_by_eV": {"HSE06": 0.05}, "net_spin_μB": 0, "structure": "One Zr lies 0.40 Å inwards from a site of Te, with 3 Mo at 2.75 Å and 7 Te at 2.93 and 3.48 (×6) Å."}]}, {"charge": -1, "method": "HSE06", "net_spin_μB": 1, "structure": "One Zr lies 0.43 Å inwards and 0.34 Å sideways from a site of Te, with 4 Mo at 2.71 (×2), 2.87 and 3.94 Å and 7 Te at 2.90, 3.16, 3.21, 3.58 (×2) and 3.75 (×2) Å.", "largest_moments_μB": ["Mo 0.56", "Mo 0.46", "Mo 0.12", "Mo -0.08", "Mo -0.07", "Mo -0.07", "Mo 0.07"], "Bader_charges_e": ["Zr +1.35"], "one_electron_levels_in_the_gap_eV": {"HSE06": ["0.57: up, filled, 70% on Mo, 25% on Te, 5% on Zr", "0.20: down, filled, 64% on Mo, 31% on Te, 5% on Zr", "1.51: down, empty, 68% on Mo, 29% on Te"], "r²SCAN+rVV10 with spin–orbit coupling": ["0.02: filled", "0.06: filled", "0.13: filled", "0.54: filled"]}, "charge_correction_eV": 0.6, "nearest_atoms": ["Zr 0.00 0.00 1.30", "Mo 0.37 -2.24 -0.18", "Mo -1.72 1.47 -0.20", "Mo 2.17 1.25 -0.09", "Te 0.22 0.12 -1.59", "Te -3.12 0.15 1.75", "Te -1.43 -2.84 1.77", "Te 3.71 0.13 1.78", "Te 1.97 3.15 1.78", "Te 2.06 -2.89 1.77", "Te -1.46 3.24 1.77", "Mo -3.19 -1.88 -0.05"]}], "lowest_neutral_shapes_of_the_search": [{"method": "r²SCAN+rVV10, roughly, in the small cell", "above_the_lowest_eV": 0.0, "net_spin_μB": 0, "structure": "One Zr lies on a site of Te, with 3 Mo at 2.72 Å and 6 Te at 3.41 (×5) and 3.43 Å."}, {"method": "r²SCAN+rVV10, roughly, in the small cell", "above_the_lowest_eV": 0.01, "net_spin_μB": 0, "structure": "One Zr lies 0.39 Å inwards and 0.17 Å sideways from a site of Te, with 3 Mo at 2.75 (×2) and 2.82 Å and 7 Te at 2.93, 3.34 (×2), 3.52 (×2) and 3.66 (×2) Å."}, {"method": "r²SCAN+rVV10, roughly, in the small cell", "above_the_lowest_eV": 1.29, "net_spin_μB": 0, "structure": "One Mo lies 0.11 Å from the sheet's middle plane, in a hollow, with 2 Mo at 2.63 Å, 6 Te at 2.71 (×4), 2.88 and 2.93 Å and 1 Zr at 3.31 Å. One Zr lies 0.52 Å inwards and 0.61 Å sideways from a site of Te, with 3 Mo at 2.79 (×2) and 3.31 Å and 5 Te at 2.78, 3.04 (×2) and 3.56 (×2) Å. A site of Mo is empty, and around it Te–Te is 3.47 (×2), 3.63 (×2), 3.71 and 3.98 Å, against 3.54 and 3.59 Å in the perfect sheet. Those two sites are 2.72 Å apart."}], "run_times": ["r²SCAN+rVV10 single point in our DFT code (36 atoms): 14 s on 4 vCPUs (AMD EPYC).", "r²SCAN+rVV10 rough relaxations of the search, up to eight in turn, in our DFT code, 15 runs (36 atoms): 233 to 1,632 s each on 4 vCPUs (AMD EPYC 9755).", "relaxations with a learned potential, and not DFT (36 atoms): 2 s on one shared H100.", "r²SCAN+rVV10 single point in our DFT code, 7 runs (108 atoms): 43 to 265 s each on 16 vCPUs (AMD EPYC, AMD EPYC 9755).", "r²SCAN+rVV10 relaxation in our DFT code, 13 runs (108 atoms): 152 to 477 s each on 16 vCPUs (AMD EPYC 9755, Intel Xeon 6975P-C).", "HSE06 single point in our DFT code (108 atoms): 14 s on one H100.", "HSE06 relaxation in our DFT code, 14 runs (108 atoms): 13 to 66 s each on one H100.", "HSE06 search for a lower electronic state in our DFT code, 6 runs (108 atoms): 51 to 77 s each on one H100.", "r²SCAN+rVV10 search for a lower electronic state in our DFT code, 6 runs (108 atoms): 646 to 3,385 s each on 16 vCPUs (AMD EPYC 9755, Intel Xeon 6975P-C).", "screened hybrid single point in our DFT code (108 atoms): 31 s on one H200.", "screened hybrid single point with a search for a lower electronic state in our DFT code, 5 runs (108 atoms): 49 to 189 s each on one H100.", "rev-vdW-DF2 single point in our DFT code (108 atoms): 26 s on 16 vCPUs (AMD EPYC).", "rev-vdW-DF2 relaxation with a search for a lower electronic state in our DFT code, 5 runs (108 atoms): 142 to 451 s each on 16 vCPUs (AMD EPYC 9755).", "r²SCAN+rVV10 spin–orbit single point in our DFT code (108 atoms): 15 s on one H200.", "r²SCAN+rVV10 spin–orbit single point with a search for a lower electronic state in our DFT code, 5 runs (108 atoms): 24 to 104 s each on one H100."]}